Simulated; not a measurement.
{"formula": "Y3Cu2Si3", "space_group": "Cmcm", "property": "relaxed structure and formation energy", "method": {"name": "r²SCAN", "program": "dft", "known_error": "On alloys and other crystals with few anions or none in our tests, it missed measured formation enthalpies by 0.05 eV per atom and volumes by 1.5% on average. Its competing phases and elements may have used any of our builds. Put on one zero, their energies agreed within 0.13 meV per atom in nine of ten, but about one magnetic run in fifty ended in another state."}, "notes": ["A learned potential took the relaxation's first steps, and DFT finished it. No distortion of lower symmetry was looked for, except any that an order of spins or orbitals brings, so the crystal may be unstable against one.", "The hull is built from a list of measured and predicted phases of these elements, in the same method. Most of those were relaxed by a learned potential and then loosely by DFT, which in a few left the potential's cell as it was.", "In our tests the cohesive energies of 22 transition metals missed by 0.4 eV per atom on average, and a compound carries its elements' errors in proportion.", "The states at the Fermi level are averaged over about 0.1 eV.", "A label such as Y1 counts that element's sites, in the structure's order.", "The formation energy is relative to hcp Y (ferromagnetic in r²SCAN, unlike the real metal; the moments lower that metal by about 40 meV per Y atom), fcc Cu and diamond Si.", "Our list of phases has no other structure of this formula, so none was compared."], "structure": {"cell": {"a": 4.06, "b": 10.551, "c": 14.651}, "sites": [["Y", "4c", 0, 0.0725, 0.25], ["Y", "8f", 0, 0.3596, 0.0958], ["Cu", "8f", 0, 0.3502, 0.617], ["Si", "4c", 0, 0.7873, 0.25], ["Si", "8f", 0, 0.0807, 0.0553]], "relaxed_in": "r²SCAN", "before_relaxation": {"source": "a calculated one from the Alexandria database", "space_group": "Cmcm", "cell": {"a": 4.092, "b": 10.539, "c": 14.641}, "sites": [["Y", "4c", 0, 0.0773, 0.25], ["Y", "8f", 0, 0.3638, 0.0967], ["Cu", "8f", 0, 0.3456, 0.616], ["Si", "4c", 0, 0.7933, 0.25], ["Si", "8f", 0, 0.0827, 0.0545]]}}, "values": {"formation_energy_eV_per_atom": -0.723, "energy_above_hull_meV_per_atom": 54, "cohesive_energy_eV_per_atom": 4.99, "band_gap_eV": 0.0, "states_at_fermi_level_per_eV_per_atom": 0.57, "unenhanced_sommerfeld_coefficient_mJ_per_K2_per_mol_of_atoms": 1.35, "density_g_per_cm3": 5.06, "volume_Å3_per_atom": 19.61, "magnetic_order": "none", "dimensions_of_bonding": 3, "is_polar": false, "nearest_neighbours_Å": {"Cu–Si": 2.34, "Y–Si": 2.85}, "neighbours": {"Y1": "5 Si (2 at 2.85, 1 at 3.01 and 2 at 3.04 Å) and 4 Cu at 2.93 Å", "Y2": "7 Si at 3.00 to 3.15 Å and 4 Cu (2 at 3.02, 1 at 3.08 and 1 at 3.12 Å)", "Cu": "3 Si (2 at 2.34 and 1 at 2.43 Å) and 6 Y at 2.93 to 3.12 Å", "Si1": "2 Cu at 2.43 Å (107° apart) and 7 Y (1 at 3.01, 2 at 3.04 and 4 at 3.13 Å)", "Si2": "2 Cu at 2.34 Å, 1 Si at 2.35 Å and 6 Y at 2.85 to 3.15 Å"}, "shortest_distances_of_other_pairs_Å": {"Y–Y": 3.78, "Cu–Cu": 3.9}, "lowest_mixture_of_other_formulas": [{"formula": "YCuSi", "space_group": "P6_3/mmc", "share_of_atoms": 0.75, "formation_energy_eV_per_atom": -0.736, "structure_is_from": "the Materials Project"}, {"formula": "YSi", "space_group": "Cmcm", "share_of_atoms": 0.25, "formation_energy_eV_per_atom": -0.9, "structure_is_from": "the Materials Project"}], "energy_above_that_mixture_meV_per_atom": 54}, "notes_on_the_results": {"notes": ["No lower state came from starting with parallel or opposed spins. The first, coarse run had moments, which died in the relaxation."]}, "run_times": {"relaxation_and_ground_state": ["The learned potential PET-MAD, first guess at the structure, which DFT may not use (16 atoms): 12 s on 4 vCPUs (Intel Xeon).", "r²SCAN single point, 3 runs (16 atoms): from 17 s (120 k-points, light settings) to 26 s (40 k-points, spin-polarised) on 4 vCPUs (AMD EPYC), summing to 62 s.", "r²SCAN single point, 9 runs: from 9 s (16 atoms, 120 k-points, spin-polarised, light settings) to 60 s (32 atoms, 60 k-points, spin-polarised, light settings) on 16 vCPUs (AMD EPYC), summing to 3.4 min.", "r²SCAN relaxation, 2 runs (16 atoms, 180 k-points, spin-polarised): 37 s (6 steps) and 45 s (7 steps) on 16 vCPUs (AMD EPYC).", "r²SCAN single point with band energies (16 atoms, 160 k-points, bands at 147 k-points): 16 s on 16 vCPUs (AMD EPYC).", "Together these used 85 vCPU-minutes."]}}